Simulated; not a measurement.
{"formula": "LiPbMnO4", "space_group": "Imma", "property": "electric field gradients and quadrupole couplings", "method": {"name": "r²SCAN+U (U = 1.7 eV on Mn)", "program": "dft", "known_error": "In our tests on 74 crystals, none a known magnet or with a U, 83 quadrupole couplings lay typically 10% from the measured ones, but small ones can be far off, and in four salts with nearly degenerate d orbitals Fe's Mössbauer splittings were mostly 1.6 to 3 times too large."}, "notes": ["The gradients are for atoms at rest. Vzz is the tensor's principal value of largest size. A coupling is the size of eQVzz/h, for the isotope's tabulated quadrupole moment Q (Stone, IAEA, INDC(NDS)-0833, 2021). A site's number counts its element's sites in the structure's order.", "Spin–orbit coupling is left out, which can move the gradients at and beside Pb. In our tests it moved some heavy elements' by next to nothing, and Bi's in Bi₂Se₃ by over half.", "We haven't compared a gradient at Pb with measurement, so the known error doesn't cover it.", "The gradients are those of the magnetic state, whose order, uneven filling of the orbitals or slight distortion can give a site a gradient or an asymmetry that the structure's symmetry forbids. Where it makes a site's atoms differ, the largest is given. An NQR line leaves out the hyperfine field of that order, which would split it.", "The remaining notes are on the crystal's structure and ground state.", "In our tests on oxides, the gap in r²SCAN with a U missed measured ones by 0.5 eV on average, and was about as often too wide as too narrow.", "r²SCAN+U can choose the wrong magnetic order, or give one to a crystal that really has none."], "caution": "Some of these results are doubtful; see the notes after them.", "structure": {"cell": {"a": 5.827, "b": 6.434, "c": 9.296}, "sites": [["Li", "4e", 0, 0.25, 0.6304], ["Pb", "4a", 0, 0, 0], ["Mn", "4c", 0.25, 0.25, 0.25], ["O", "8h", 0, 0.0469, 0.2396], ["O", "8i", 0.2454, 0.25, 0.0026]], "relaxed_in": "r²SCAN+U (U = 1.7 eV on Mn)", "starting_structure": "a calculated one from the Alexandria database"}, "values": {"sites": {"Li": {"Vzz_1e21_V_per_m2": 0.09, "asymmetry": 0.67, "isotope": "7Li", "quadrupole_coupling_size_MHz": 0.087, "highest_NQR_line_MHz": 0.047}, "Pb": {"Vzz_1e21_V_per_m2": -21.0, "asymmetry": 0.96}, "Mn": {"Vzz_1e21_V_per_m2": 2.26, "asymmetry": 0.35, "Vzz_axis": "along b", "isotope": "55Mn", "quadrupole_coupling_size_MHz": 18.0, "highest_NQR_line_MHz": 5.29}, "O1": {"Vzz_1e21_V_per_m2": -2.46, "asymmetry": 0.45, "isotope": "17O", "quadrupole_coupling_size_MHz": 1.52, "highest_NQR_line_MHz": 0.441}, "O2": {"Vzz_1e21_V_per_m2": 6.23, "asymmetry": 0.99, "isotope": "17O", "quadrupole_coupling_size_MHz": 3.85, "highest_NQR_line_MHz": 1.02}}}, "ground_state": {"method": "r²SCAN+U", "program": "dft", "energy_above_hull_meV_per_atom": 125, "magnetic_order": "antiferromagnetic"}, "notes_on_the_results": {"notes": ["By Löwdin's projections, Mn's d orbitals hold 5.03 electrons, and dxy + dx²−y² − (dxz + dyz)/2 − dz² is +0.20, with z along the axis of Vzz. These counts move charge from anions to cations, so they compare only between sites with like neighbours, and to about 0.03 electron. A positive imbalance makes Vzz more positive, but uneven p orbitals, which aren't counted, often outweigh it.", "Where the asymmetry is near 1, Vzz's sign and axis say little.", "The remaining notes are on the crystal's structure and ground state.", "The electrons with a U may settle in several states, and this is the lowest that a search found in this cell."]}, "run_times": {"this_property": ["r²SCAN+U single point with electric field gradients (14 atoms, 240 k-points, spin-polarised): 29 s on 16 vCPUs (Intel Xeon).", "r²SCAN+U single point (14 atoms, 240 k-points, spin-polarised): 28 s on 16 vCPUs (Intel Xeon).", "Together these used 15 vCPU-minutes."]}}